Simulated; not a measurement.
{"formula": "Ga2O3", "crystal": "β-Ga2O3", "space_group": "C2/m", "property": "how much a point defect lowers the lattice thermal conductivity", "of": {"defect": "a vacancy on O's site", "site": "4i (0.1647, 0, 0.6094)", "charge": 2, "unpaired_electrons": 0, "masses_amu": {"O": 16.0}, "1e20_per_cm3_as_percent_of_the_atoms": 0.11}, "series": ["Defects on O's site in β-Ga2O3, at a charge of +2, as scatterers of heat", "A vacancy on O's site in β-Ga2O3, at 4i (0.1647, 0, 0.6094), at each charge, as a scatterer of heat", "A vacancy on O's site in different crystals, at a charge of +2, as a scatterer of heat"], "method": {"programs": "VASP 6.6.1 for the forces, phono3py 4.13 for three-phonon scattering and the Boltzmann equation, FourPhonon 1.3 for four-phonon scattering, and our own scripts for the sum over the three lowest branches, isotope scattering (by Tamura's formula), relaxations, force constants and T-matrix", "steps": ["The defect was relaxed in r²SCAN from only 3 starting structures, which ended within 0.01 eV of each other, and the lowest was kept, so a lower structure may have been missed. Its charge and spin were chosen to give a closed shell, and we haven't checked that this charge is the stable one at any Fermi level.", "It was relaxed in r²SCAN in supercells of 90 and 160 sites, and from r²SCAN's structure in HSE06 and in PBEsol in 90, each at that method's own lattice constants, in a uniform background charge. Its distances and stretching constants are given for the large supercell in r²SCAN, and for the small one in the other two.", "In each of those, force constants were calculated for the first neighbours of the vacant site, and for any far-moved or spin-bearing atoms and their neighbours, by moves of ±0.02 Å, with symmetry used for equivalent atoms. In r²SCAN's small supercell that was done for the nearest 18 atoms, out to about the second neighbours, and every method takes the outer ones' part from there. In r²SCAN's large supercell it was also done for 8 atoms at the ends of the bonds beyond those that the strain weakens most, and every method takes their part from there. HSE06 and PBEsol take the change from the small supercell to the large one from r²SCAN. Further out, to about 9 Å, the change in the force constants comes from the defect's strain and the pure crystal's third-order constants.", "Each phonon's rate of scattering is the T-matrix's, which holds to all orders for one defect in an endless crystal (after Mingo and others, 2010). It's averaged over the defect's orientations, multiplied by the concentration, and added to the phonon's other rates. A rate that is given for a frequency is a weighted mean over the phonons within about 12% of it, each scaled to it as the fourth power (or within about 20% and as the square, for the pure crystal's). So near a sharp resonance it can be far from the rate at that very frequency. Mass and bonds interfere, so their separate parts don't add up to the whole. A resonance here is a frequency at which one scattering channel's phase shift rises through an odd multiple of π/2, where that channel scatters as strongly as it can. It may be sharp or very broad, and is counted only if the shift goes on by at least 0.1π before it falls back. The shifts are found with the crystal's spectrum smoothed over about 0.2% of its highest frequency, so a resonance that needs a sharper feature of that spectrum, such as a flat band's edge, isn't counted. In 200 tests on coarser grids of frequencies and wavevectors, 96% gave the same result within 3%. In the others the lowest resonance moved by up to 60%, or was found on only one grid.", "The pure crystal was relaxed in each method, at 0 K and with no thermal expansion. HSE06's was relaxed in r²SCAN with the hybrid's change in the forces and stress added, as found in a supercell of 90 atoms.", "Its harmonic force constants come from moving each atom by ±0.02 Å, in r²SCAN in a supercell of 160 atoms. HSE06's and PBEsol's are those, plus the method's own difference from r²SCAN in 90 atoms. Each supercell has one k-point, away from Γ, and a cutoff of 420 eV. The dipoles' long-range part has VASP's Born charges in PBEsol, and the electronic permittivity in r²SCAN from our DFT code. It's multiplied by 1.05 in HSE06 and 0.91 in PBEsol, as fitted to their distant force constants.", "Its third- and fourth-order constants were fitted to the forces in small, randomly shaken supercells, in r²SCAN and in PBEsol. HSE06 has no fit of its own. It takes r²SCAN's, with the third order multiplied by 0.99, the ratio of the two methods' cubic forces in one shaken supercell.", "The conductivity is the lattice's alone, with three-phonon, four-phonon and natural isotope scattering, and is a mean over directions unless one is named. Relaxation times were summed over a mesh of 2,990 wavevectors, except in the three lowest branches, which our own script summed over 6,000 distinct ones that crowd towards Γ. There the three- and four-phonon rates are interpolated, with the three-phonon ones near Γ calculated on meshes two and four times as fine. For longer waves than were calculated, both are taken to fall as the square of the frequency. What the full solution of the Boltzmann equation adds to the relaxation times' result was taken from a mesh of 126 wavevectors, and the tunnelling between branches was added."], "known_error": "This method missed our pass mark against measurements at 300 K. For 11 impurities that give few free carriers, r²SCAN's added thermal resistivity is typically off by a factor of 1.6, either way, where the mark was 1.5. The worst three are off by 2.5 to 3, and the conductivity itself typically by 22%. Of 21 pairs of their samples that differ clearly, 15 are in the right order. A twelfth impurity gave no result. No oxide is in that check. It's much worse for dopants that give free carriers. For five in Si, 3C-SiC and GaN, the measured added resistivity is typically four times r²SCAN's, and can be far more, probably because the carriers' own scattering is left out. So these values aren't those of a crystal with that many free carriers. The change in the force constants is cut off beyond the nearest atoms, in every method alike. Against r²SCAN's own forces for a frozen sound wave, on ten dopants, that put the bonds' part of the scattering off by about 10% in the middle of the acoustic band, and by a typical factor of 1.5 (2.7 at worst) at the lowest frequencies tested, either way. Against published calculations of 12 defects, r²SCAN's added resistivity is within 40% for nine. For three shallow dopants it's about two to four times smaller than theirs, which we haven't explained."}, "results": {"r²SCAN": {"mean_conductivity_at_300_K_without_free_carriers_W_per_m_K": {"pure": 19.0, "1e17 per cm³": 19.0, "1e18 per cm³": 18.9, "1e19 per cm³": 17.9, "1e20 per cm³": 13.3, "1e21 per cm³": 6.59}, "defects_per_cm3_that_lower_it_by": {"a tenth": 1.9e+19, "half": 3.3e+20}, "with_1e20_defects_per_cm3": {"fall_at_300_K_percent": 30, "added_thermal_resistivity_at_300_K_m_K_per_kW": 23, "other_conductivities_W_per_m_K": {"along a, at 300 K": {"pure": 14.1, "with_defects": 10.2}, "along b, at 300 K": {"pure": 24.5, "with_defects": 16.4}, "across a and b, at 300 K": {"pure": 18.6, "with_defects": 13.3}, "at 200 K": {"pure": 32.5, "with_defects": 19.3}, "at 400 K": {"pure": 13.6, "with_defects": 10.4}, "at 600 K": {"pure": 8.71, "with_defects": 7.27}, "with boundaries that limit free paths to 20 nm, at 300 K": {"pure": 6.17, "with_defects": 4.83}, "with boundaries that limit free paths to 100 nm, at 300 K": {"pure": 10.2, "with_defects": 7.1}, "with boundaries that limit free paths to 1000 nm, at 300 K": {"pure": 15.0, "with_defects": 9.92}}, "below_which_half_of_the_heat_is_carried_by_relaxation_times_at_300_K": {"frequency_THz": {"pure": 2.3}, "free_path_nm": {"pure": 79}}, "mean_scattering_rates_of_phonons_at_300_K_per_ns": {"1 THz": {"by_the_defects": 2.0, "in_the_pure_crystal": 16}, "1.5 THz": {"by_the_defects": 15, "in_the_pure_crystal": 36}, "2 THz": {"by_the_defects": 180, "in_the_pure_crystal": 63}, "3 THz": {"by_the_defects": 110, "in_the_pure_crystal": 130}, "4 THz": {"by_the_defects": 130, "in_the_pure_crystal": 210}, "6 THz": {"by_the_defects": 140, "in_the_pure_crystal": 320}}}, "lowest_resonance": {"frequency_THz": 2.0}, "the_neighbours_of_the_empty_site": [{"to": "2 Ga", "distance_Å": 2.22}, {"to": "1 O", "distance_Å": 2.52}, {"to": "1 Ga", "distance_Å": 2.91}], "O's_neighbours_in_the_pure_crystal": [{"to": "1 Ga", "distance_Å": 1.84, "stretching_constant_eV_per_Å2": 13.4}, {"to": "2 Ga", "distance_Å": 1.95, "stretching_constant_eV_per_Å2": 6.1}]}, "HSE06": {"mean_conductivity_at_300_K_without_free_carriers_W_per_m_K": {"pure": 16.4, "1e17 per cm³": 16.4, "1e18 per cm³": 16.3, "1e19 per cm³": 15.6, "1e20 per cm³": 12.0, "1e21 per cm³": 6.19}, "defects_per_cm3_that_lower_it_by": {"a tenth": 2.3e+19, "half": 4.2e+20}, "with_1e20_defects_per_cm3": {"fall_at_300_K_percent": 27, "added_thermal_resistivity_at_300_K_m_K_per_kW": 22, "other_conductivities_W_per_m_K": {"along a, at 300 K": {"pure": 12.1, "with_defects": 9.18}, "along b, at 300 K": {"pure": 20.9, "with_defects": 14.8}, "across a and b, at 300 K": {"pure": 16.3, "with_defects": 12.1}, "at 200 K": {"pure": 27.7, "with_defects": 17.4}, "at 400 K": {"pure": 11.8, "with_defects": 9.32}, "at 600 K": {"pure": 7.61, "with_defects": 6.54}, "with boundaries that limit free paths to 20 nm, at 300 K": {"pure": 5.65, "with_defects": 4.54}, "with boundaries that limit free paths to 100 nm, at 300 K": {"pure": 9.04, "with_defects": 6.57}, "with boundaries that limit free paths to 1000 nm, at 300 K": {"pure": 13.1, "with_defects": 9.09}}, "below_which_half_of_the_heat_is_carried_by_relaxation_times_at_300_K": {"frequency_THz": {"pure": 2.2}, "free_path_nm": {"pure": 74}}, "mean_scattering_rates_of_phonons_at_300_K_per_ns": {"1 THz": {"by_the_defects": 2.0, "in_the_pure_crystal": 21}, "1.5 THz": {"by_the_defects": 14, "in_the_pure_crystal": 47}, "2 THz": {"by_the_defects": 170, "in_the_pure_crystal": 82}, "3 THz": {"by_the_defects": 140, "in_the_pure_crystal": 160}, "4 THz": {"by_the_defects": 130, "in_the_pure_crystal": 280}, "6 THz": {"by_the_defects": 140, "in_the_pure_crystal": 380}}}, "lowest_resonance": {"frequency_THz": 2.0}, "the_neighbours_of_the_empty_site": [{"to": "2 Ga", "distance_Å": 2.21}, {"to": "1 Ga", "distance_Å": 2.74}], "O's_neighbours_in_the_pure_crystal": [{"to": "1 Ga", "distance_Å": 1.83, "stretching_constant_eV_per_Å2": 12.9}, {"to": "2 Ga", "distance_Å": 1.94, "stretching_constant_eV_per_Å2": 5.8}]}, "PBEsol": {"mean_conductivity_at_300_K_without_free_carriers_W_per_m_K": {"pure": 17.2, "1e17 per cm³": 17.2, "1e18 per cm³": 17.1, "1e19 per cm³": 16.3, "1e20 per cm³": 12.3, "1e21 per cm³": 6.18}, "defects_per_cm3_that_lower_it_by": {"a tenth": 2.2e+19, "half": 3.7e+20}, "with_1e20_defects_per_cm3": {"fall_at_300_K_percent": 28, "added_thermal_resistivity_at_300_K_m_K_per_kW": 23, "other_conductivities_W_per_m_K": {"along a, at 300 K": {"pure": 12.5, "with_defects": 9.29}, "along b, at 300 K": {"pure": 22.4, "with_defects": 15.5}, "across a and b, at 300 K": {"pure": 16.8, "with_defects": 12.3}, "at 200 K": {"pure": 29.1, "with_defects": 17.8}, "at 400 K": {"pure": 12.3, "with_defects": 9.6}, "at 600 K": {"pure": 7.93, "with_defects": 6.72}, "with boundaries that limit free paths to 20 nm, at 300 K": {"pure": 5.83, "with_defects": 4.61}, "with boundaries that limit free paths to 100 nm, at 300 K": {"pure": 9.48, "with_defects": 6.74}, "with boundaries that limit free paths to 1000 nm, at 300 K": {"pure": 13.8, "with_defects": 9.39}}, "below_which_half_of_the_heat_is_carried_by_relaxation_times_at_300_K": {"frequency_THz": {"pure": 2.2}, "free_path_nm": {"pure": 72}}, "mean_scattering_rates_of_phonons_at_300_K_per_ns": {"1 THz": {"by_the_defects": 2.2, "in_the_pure_crystal": 18}, "1.5 THz": {"by_the_defects": 16, "in_the_pure_crystal": 40}, "2 THz": {"by_the_defects": 150, "in_the_pure_crystal": 70}, "3 THz": {"by_the_defects": 110, "in_the_pure_crystal": 140}, "4 THz": {"by_the_defects": 120, "in_the_pure_crystal": 230}, "6 THz": {"by_the_defects": 150, "in_the_pure_crystal": 350}}}, "lowest_resonance": {"frequency_THz": 2.1}, "the_neighbours_of_the_empty_site": [{"to": "2 Ga", "distance_Å": 2.21}, {"to": "1 O", "distance_Å": 2.52}, {"to": "1 Ga", "distance_Å": 2.81}], "O's_neighbours_in_the_pure_crystal": [{"to": "1 Ga", "distance_Å": 1.84, "stretching_constant_eV_per_Å2": 12.4}, {"to": "2 Ga", "distance_Å": 1.95, "stretching_constant_eV_per_Å2": 5.7}]}}, "agreement": "At 300 K, 1e20 of these defects per cm³ lower the mean conductivity by 30% in r²SCAN, 27% in HSE06 and 28% in PBEsol. So the methods agree closely on the added resistivity, whose largest value is 1.02 times the smallest. The lowest resonance is at 2.0 THz in r²SCAN, 2.0 THz in HSE06 and 2.1 THz in PBEsol.", "structure": {"host": {"cell_in_Å": {"r²SCAN": {"a": 12.276, "b": 3.047, "c": 5.822, "β": 103.8}, "HSE06": {"a": 12.285, "b": 3.042, "c": 5.807, "β": 103.736}, "PBEsol": {"a": 12.273, "b": 3.049, "c": 5.811, "β": 103.733}}, "sites_in_r²SCAN": [["Ga", "4i", 0.0907, 0.0, 0.295], ["Ga", "4i", 0.3412, 0.0, 0.1853], ["O", "4i", 0.1647, 0.0, 0.6094], ["O", "4i", 0.1733, 0.0, 0.0629], ["O", "4i", 0.4963, 0.0, 0.7561]], "starting_structure": "a measured one from the Crystallography Open Database"}, "nearby_atoms_in_r²SCAN_in_Å_from_the_empty_site_with_x_along_a_and_y_in_the_plane_of_a_and_b": [["Ga", -0.44, -1.7, 1.36], ["Ga", -0.44, 1.7, 1.36], ["O", -0.57, 0.0, 2.45], ["O", 1.47, -1.48, 1.79], ["O", 1.47, 1.48, 1.79], ["O", -2.24, -1.51, 0.79], ["O", -2.24, 1.51, 0.79], ["O", -1.51, -1.51, -1.98], ["O", -1.51, 1.5, -1.98], ["Ga", -0.9, 0.0, -2.78], ["O", -0.02, 3.02, 0.04], ["O", -0.02, -3.02, 0.04], ["O", 2.35, -1.51, -1.23], ["O", 2.35, 1.51, -1.23], ["Ga", 2.86, -1.53, 0.53], ["Ga", 2.86, 1.53, 0.53], ["O", 0.88, 0.0, -3.19], ["Ga", -3.28, 0.0, 0.53]]}, "notes": {"on all the methods": ["These values are for this defect alone, spread at random, with no clusters or precipitates. The higher concentrations may be far more than the crystal can dissolve.", "A charged defect comes with free carriers or with other defects that balance its charge, and their own scattering is left out, as is any heat that carriers conduct. For a shallow dopant, the free carriers can scatter more than the dopant does.", "The charge's pull on the ions is included only within the supercell. In 16 tests in r²SCAN, carrying it on to 11 Å by Coulomb's law typically raised the added resistivity by about 10% (from −4 to +21%), so it's probably a little low here, unless other charges screen that pull. The rates at the lowest frequencies typically rose by half, and at most nearly threefold, while some others fell. In 56 more tests it moved the lowest resonance by over 10% in about a tenth, and at most by a factor of two.", "Spin–orbit coupling is left out.", "In r²SCAN, the added resistivity at 1e20 per cm³ changes by 3.7% without the finest mesh of wavevectors, by relaxation times, and by 1.9% if the second neighbours' own force constants come from the strain alone.", "One of the pure crystal's shear moduli can be found from its long waves in two ways, which elasticity requires to agree. As speeds of sound, they differ by 8% in r²SCAN, probably from errors in the supercell's most distant force constants. ", "The pure crystal's own force constants and scattering rates were calculated once beforehand, in 1,291 core-hours, which the runs below leave out.", "VASP prints its BRMIX warning once in a charged cell's first, rough run, since that starts from neutral atoms' density. That one is harmless."]}, "run_times": ["r²SCAN relaxation in VASP, 7 runs (89 atoms): 506 to 1,619 s each on 16 vCPUs (AMD EPYC, Intel Xeon).", "r²SCAN force constants in VASP, 6 runs (89 atoms): 918 to 2,120 s each on 16 vCPUs (AMD EPYC, Intel Xeon).", "the change in the force constants, and the supercell's stability, 5 runs: 2 to 3 s each on 4 vCPUs (AMD EPYC, Intel Xeon).", "r²SCAN relaxation in VASP, 3 runs (159 atoms): 587 to 2,165 s each on 32 vCPUs (AMD EPYC).", "r²SCAN force constants in VASP, 9 runs (159 atoms): 1,633 to 3,293 s each on 32 vCPUs (AMD EPYC, Intel Xeon).", "the T-matrix, and the Boltzmann equation in phono3py, 3 runs: 118 to 205 s each on 16 vCPUs (AMD EPYC, Intel Xeon).", "the scattering's phase shifts, for any resonances, 3 runs: 95 to 129 s each on 16 vCPUs (Intel Xeon).", "HSE06 relaxation in VASP, 2 runs (89 atoms): 1,552 to 2,992 s each on 32 vCPUs (AMD EPYC).", "HSE06 force constants in VASP, 4 runs (89 atoms): 2,186 to 3,440 s each on 32 vCPUs (AMD EPYC, Intel Xeon).", "PBEsol relaxation in VASP (89 atoms): 473 s on 16 vCPUs (AMD EPYC).", "PBEsol force constants in VASP (89 atoms): 1,906 s on 16 vCPUs (AMD EPYC)."]}